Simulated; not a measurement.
{"material": "amorphous Sn₈₀Ga₂₀ oxide", "family": "amorphous oxide semiconductors", "design": {"base": "Sn", "second": "Ga", "second_percent": 20, "third": null, "third_percent": 0, "fourth": null, "fourth_percent": 0}, "nominal_atomic_percent": {"Ga": 6.9, "O": 65.52, "Sn": 27.59}, "method": "One cell of this glass, which learned potentials quenched from the melt and DFT then relaxed. One cell's values scatter about the glass's. Springs kept the hot anions from pairing. So fast a quench leaves more disorder than a real glass has, and the composition may really crystallise or unmix. VASP then calculated the cells in r²SCAN+rVV10 at one k-point, without spin. A cell counts as relaxed if no force is over 0.15 eV/Å. A learned potential proposes how the ions follow a strain or a field, and directions in which it slides are pinned. That can leave one cell's modulus a fifth too high. The moduli are Voigt's averages, an upper bound. Neighbours are counted within 1.32 times the cation's usual distance to its three nearest anions, and their means are over the cations. The mean bond length averages each kind of bond's median. The formation energy is from the elements' crystals and molecules, whose runs had their own cutoff and k-meshes, with no correction. The electrons' responses are plain r²SCAN's. ε∞ is from our DFT code, by perturbation theory on a 3×3×3 mesh, with the cells as VASP had relaxed them. The ions' part of κ is VASP's, with Born charges from a finite field at one k-point. The spectrum is VASP's, of independent electrons on a 3×3×3 mesh, with the empty bands raised by HSE06's shift. Tauc's line is fitted where α is 30,000 to 200,000 per cm, and no gap is given where it ends well below the cells' lowest transitions. The index is at 633 nm, from our DFT code's ε∞, with that spectrum's dispersion.", "check_against_measurements": {"summary": "Against measurements on dense films and bulk glasses of oxides and oxynitrides, this method's mean error, and its root-mean-square error in a change, were: density 1% low and 5% (45 cases); Young's modulus 18% low and 21% (29 cases); index 1% high and 3% (34 cases); dielectric constant κ 3% low and 37% (76 cases); Tauc gap 13% low and 23% (31 cases, and 1 with no value). Over amorphous materials of all sorts, they were 1% high and 2% for 50 bond lengths, and 1% high and 13% for 53 coordination numbers. No formation energy or thermal conductivity was compared. Those cases had ε∞ from VASP's finite field at one k-point, so the index and κ with our DFT code's ε∞ haven't been compared with measurements.", "properties": {"density": {"bar": "met", "least_change_taken_as_resolved": "12%"}, "Young's modulus": {"bar": "missed, with an error in a change of 21% (23% among films), against a bar of 11% and 64% for predicting no change", "least_change_taken_as_resolved": "26%"}, "refractive index": {"bar": "missed, with an error in a change of 4.1% among films, against a bar of 3.5% and 19% for predicting no change", "least_change_taken_as_resolved": "7%"}, "dielectric constant κ": {"bar": "missed, with an error in a change of 37% (45% among films), against a bar of 15% and 90% for predicting no change", "least_change_taken_as_resolved": "57%"}, "mean bond length": {"bar": "missed, with an error in a change of 2.7% among films, against a bar of 2% and 22% for predicting no change", "least_change_taken_as_resolved": "4%"}, "mean coordination number": {"bar": "missed, with an error in a change of 13% (15% among films), against a bar of 10% and 69% for predicting no change", "least_change_taken_as_resolved": "17%"}}}, "atoms_in_the_cell": {"Ga": 8, "O": 68, "Sn": 28}, "density_g_per_cm3": 6.431, "youngs_modulus_gpa": 125.049, "mean_coordination": 5.778, "mean_bond_length_angstrom": 2.048, "formation_energy_ev_per_atom": -1.788, "static_dielectric_constant": 14.555, "refractive_index": 2.115, "bulk_modulus_gpa": 125.608, "shear_modulus_gpa": 46.867, "electronic_dielectric_constant": 4.263, "hse06_gap_between_levels_at_gamma_ev": 2.471, "failures": [], "structure_from_the_learned_potential": {"cubic_cell_side_angstrom": 10.884, "positions_angstrom": {"Ga": [[7.028, 6.338, 6.197], [10.0, 3.436, 7.472], [9.595, 0.596, 7.613], [1.638, 3.94, 2.645], [9.835, 7.541, 2.109], [4.245, 6.422, 2.146], [2.192, 4.349, 8.994], [7.109, 7.457, 3.214]], "O": [[4.061, 3.5, 5.334], [8.178, 10.518, 6.919], [10.56, 0.712, 2.679], [4.894, 9.938, 0.106], [10.4, 6.706, 0.498], [4.301, 7.444, 6.609], [5.909, 4.964, 6.956], [0.234, 10.439, 7.538], [7.301, 8.772, 10.289], [2.382, 8.731, 4.519], [9.668, 2.835, 3.877], [1.385, 8.899, 10.686], [10.152, 1.905, 6.363], [10.293, 7.417, 8.514], [4.402, 1.445, 0.15], [9.693, 1.966, 8.879], [5.772, 9.807, 8.26], [0.308, 3.458, 1.45], [6.527, 9.387, 5.005], [5.296, 1.256, 5.717], [7.9, 3.587, 2.235], [7.703, 2.871, 7.669], [5.24, 1.539, 2.833], [9.727, 9.331, 1.088], [8.565, 5.553, 5.366], [6.233, 6.186, 10.519], [2.306, 0.086, 2.119], [9.197, 5.174, 7.958], [6.266, 3.355, 10.761], [7.131, 0.773, 9.766], [1.859, 0.503, 5.54], [3.371, 3.259, 2.138], [4.257, 7.612, 9.251], [9.122, 1.703, 0.41], [8.1, 6.141, 2.253], [2.848, 5.209, 7.436], [3.925, 9.982, 6.111], [0.252, 3.849, 9.122], [1.917, 5.111, 4.256], [6.636, 3.45, 4.615], [10.486, 6.081, 3.254], [4.006, 4.786, 9.673], [3.607, 7.506, 0.819], [3.721, 6.868, 3.793], [1.897, 8.608, 7.729], [5.311, 4.851, 2.024], [0.838, 8.182, 2.28], [5.801, 7.677, 1.992], [0.575, 0.418, 10.579], [9.263, 9.94, 9.218], [6.17, 6.888, 4.661], [2.209, 2.604, 7.287], [2.204, 5.725, 1.931], [8.702, 4.423, 10.484], [8.67, 8.395, 3.434], [1.55, 2.76, 4.203], [10.498, 10.236, 4.942], [3.371, 0.001, 8.537], [0.211, 4.604, 6.386], [6.704, 7.153, 7.847], [2.301, 3.016, 10.325], [8.64, 8.003, 6.423], [0.418, 7.543, 5.533], [1.405, 5.95, 9.76], [4.757, 9.911, 3.29], [4.921, 2.096, 8.061], [8.07, 0.621, 4.26], [7.407, 0.22, 1.784]], "Sn": [[0.195, 1.385, 4.607], [10.194, 5.66, 9.691], [5.166, 0.515, 9.403], [8.596, 9.613, 5.087], [10.059, 6.429, 6.59], [1.56, 6.988, 3.838], [1.244, 9.485, 5.961], [6.098, 0.285, 4.174], [4.931, 3.428, 3.535], [4.174, 0.11, 1.679], [2.138, 4.018, 5.87], [5.485, 7.996, 10.874], [7.907, 2.645, 9.696], [0.349, 9.176, 9.043], [8.305, 10.425, 0.132], [4.502, 8.42, 4.807], [1.647, 7.028, 0.519], [3.442, 1.099, 6.744], [4.669, 5.993, 8.114], [6.051, 3.0, 6.531], [4.156, 3.409, 0.227], [0.651, 10.22, 1.414], [7.131, 4.942, 0.856], [3.891, 8.999, 7.861], [9.023, 4.703, 3.579], [0.315, 2.377, 10.664], [7.63, 8.914, 8.177], [8.711, 1.659, 2.462]]}}, "structure_relaxed_by_dft": {"cubic_cell_side_angstrom": 10.867, "positions_angstrom": {"Ga": [[7.013, 6.312, 6.189], [9.971, 3.43, 7.452], [9.569, 0.594, 7.611], [1.632, 3.933, 2.641], [9.814, 7.529, 2.099], [4.233, 6.409, 2.139], [2.191, 4.327, 8.958], [7.098, 7.446, 3.215]], "O": [[4.056, 3.5, 5.324], [8.146, 10.502, 6.903], [10.542, 0.699, 2.669], [4.896, 9.93, 0.11], [10.394, 6.685, 0.496], [4.306, 7.428, 6.597], [5.898, 4.938, 6.959], [0.236, 10.421, 7.522], [7.293, 8.752, 10.268], [2.378, 8.729, 4.5], [9.654, 2.827, 3.875], [1.386, 8.89, 10.663], [10.128, 1.898, 6.346], [10.262, 7.411, 8.503], [4.397, 1.451, 0.155], [9.678, 1.967, 8.878], [5.756, 9.788, 8.249], [0.284, 3.46, 1.451], [6.517, 9.351, 4.998], [5.286, 1.249, 5.71], [7.876, 3.573, 2.231], [7.695, 2.856, 7.658], [5.248, 1.544, 2.834], [9.705, 9.313, 1.084], [8.56, 5.534, 5.351], [6.225, 6.178, 10.499], [2.309, 0.096, 2.102], [9.16, 5.169, 7.944], [6.249, 3.353, 10.741], [7.114, 0.772, 9.742], [1.86, 0.513, 5.542], [3.374, 3.248, 2.141], [4.248, 7.602, 9.241], [9.101, 1.695, 0.417], [8.103, 6.139, 2.236], [2.851, 5.213, 7.408], [3.917, 9.968, 6.102], [0.252, 3.851, 9.103], [1.903, 5.109, 4.245], [6.638, 3.452, 4.611], [10.474, 6.072, 3.256], [4.005, 4.78, 9.657], [3.596, 7.521, 0.818], [3.705, 6.849, 3.794], [1.893, 8.579, 7.716], [5.325, 4.849, 2.034], [0.849, 8.169, 2.272], [5.794, 7.671, 1.985], [0.575, 0.418, 10.562], [9.25, 9.938, 9.201], [6.154, 6.846, 4.647], [2.208, 2.619, 7.301], [2.224, 5.689, 1.893], [8.693, 4.423, 10.465], [8.664, 8.391, 3.43], [1.552, 2.753, 4.196], [10.482, 10.218, 4.939], [3.345, 0.003, 8.535], [0.216, 4.608, 6.381], [6.694, 7.137, 7.84], [2.294, 2.998, 10.317], [8.632, 7.989, 6.413], [0.422, 7.531, 5.529], [1.408, 5.95, 9.724], [4.742, 9.888, 3.284], [4.914, 2.097, 8.057], [8.048, 0.625, 4.255], [7.377, 0.203, 1.783]], "Sn": [[0.194, 1.381, 4.596], [10.181, 5.652, 9.668], [5.149, 0.514, 9.391], [8.584, 9.598, 5.081], [10.039, 6.419, 6.574], [1.552, 6.985, 3.831], [1.248, 9.469, 5.95], [6.08, 0.271, 4.176], [4.933, 3.432, 3.531], [4.182, 0.119, 1.68], [2.138, 4.018, 5.86], [5.476, 7.988, 10.857], [7.886, 2.644, 9.684], [0.345, 9.157, 9.025], [8.282, 10.409, 0.129], [4.497, 8.4, 4.802], [1.653, 7.015, 0.508], [3.43, 1.103, 6.746], [4.666, 5.986, 8.107], [6.048, 2.987, 6.52], [4.142, 3.411, 0.229], [0.654, 10.201, 1.409], [7.126, 4.937, 0.85], [3.88, 8.983, 7.849], [9.014, 4.689, 3.565], [0.313, 2.374, 10.646], [7.612, 8.902, 8.162], [8.686, 1.65, 2.46]]}}, "run_times": ["melt and quench on the learned potential PET-MAD-S 1.6, 5 runs (96 to 104 atoms): 9,675 to 10,191 s each on 4 vCPUs (AMD EPYC).", "melt and quench on the learned potential PET-MAD-S 1.6 (104 atoms): 4,251 s on 16 vCPUs (AMD EPYC).", "r²SCAN response to a field in our DFT code, 4 runs (96 to 104 atoms): 28 to 35 s each on one H100."]}